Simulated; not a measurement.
{"formula": "InVO4", "space_group": "I4_1/amd", "property": "Seebeck coefficient against doping and temperature", "of": {"carriers": "holes"}, "method": {"name": "Boltzmann equation at a constant relaxation time, on HSE06's bands with spin–orbit coupling, as our own script fitted them to its levels and r²SCAN's", "program": "The DFT code and BoltzTraP2 26.3.1", "known_error": "In our only tests with gaps over 1 eV in r²SCAN, on three oxides and TiCoSb, whose gaps reach 2.2 eV, it fell short of all 14 measured coefficients, typically by a third."}, "notes": ["BoltzTraP2 interpolated the bands from 71 k-points that symmetry leaves distinct, and misses further points near the edges by about 1 meV.", "Each mass is that of one parabolic band with as many holes and the same conductivity or Seebeck coefficient.", "The values without an axis are for grains of all orientations side by side.", "While one sign of carrier conducts, the coefficient depends on how the relaxation time changes with energy, and not on its length. The second set of values has scattering in proportion to the density of states, which in doped crystals missed measurements by more, nearly always falling short, and sometimes had the wrong sign.", "Doping only moves the Fermi level in the static crystal's bands, which is crude at 10²¹ per cm³. Phonon drag and polarons are left out, and whether the crystal can be so doped or so heated isn't calculated.", "The remaining notes are on the crystal's structure and ground state.", "In our tests on thirteen oxides of pentavalent V, the gap in r²SCAN was from 13% narrower than the measured one to 30% wider, and more often wider."], "caution": "Some of these results are doubtful; see the notes after them.", "values": {"net_doping_per_cm3": [1e+18, 1e+19, 1e+20, 1e+21], "seebeck_coefficient_microvolt_per_K": {"300 K": [676, 478, 282, 105], "600 K": [763, 565, 368, 181], "900 K": [822, 624, 426, 236]}, "seebeck_coefficient_with_scattering_by_density_of_states_microvolt_per_K": {"300 K": [638, 440, 246, 72], "600 K": [708, 510, 312, 120], "900 K": [753, 555, 357, 163]}, "seebeck_coefficient_by_axis_microvolt_per_K": {"a": {"300 K": [678, 480, 284, 105], "600 K": [764, 566, 368, 181], "900 K": [822, 623, 426, 235]}, "c": {"300 K": [672, 474, 278, 103], "600 K": [762, 563, 366, 182], "900 K": [824, 626, 429, 239]}}, "conductivity_over_relaxation_time_1e18_per_ohm_m_s": {"300 K": [0.0075, 0.075, 0.76, 7.9], "600 K": [0.0074, 0.074, 0.74, 7.3], "900 K": [0.0066, 0.066, 0.66, 6.4]}, "conductivity_over_relaxation_time_by_axis_1e18_per_ohm_m_s": {"a": {"300 K": [0.0081, 0.082, 0.83, 8.7], "600 K": [0.0082, 0.082, 0.82, 8.0], "900 K": [0.0073, 0.073, 0.73, 7.0]}, "c": {"300 K": [0.0062, 0.062, 0.62, 6.3], "600 K": [0.006, 0.06, 0.59, 5.8], "900 K": [0.0053, 0.053, 0.53, 5.1]}}, "fermi_level_below_the_valence_band_top_eV": {"300 K": [-0.14, -0.08, -0.02, 0.08], "600 K": [-0.33, -0.21, -0.09, 0.05], "900 K": [-0.55, -0.37, -0.19, 0.0]}, "conductivity_mass_in_electron_masses": {"300 K": [3.8, 3.8, 3.7, 3.6], "600 K": [3.8, 3.8, 3.8, 3.9], "900 K": [4.2, 4.2, 4.3, 4.4]}, "seebeck_mass_in_electron_masses": {"300 K": [4.1, 4.1, 4.1, 3.8], "600 K": [4.0, 4.0, 4.0, 4.1], "900 K": [4.3, 4.3, 4.3, 4.3]}, "highest_power_factor_over_relaxation_time_1e10_W_per_m_K2_s": {"300 K": 9.1, "600 K": 24, "900 K": 36}, "doping_at_that_power_factor_per_cm3": {"300 K": 6e+20, "600 K": 1e+21, "900 K": 1e+21}, "seebeck_coefficient_at_that_power_factor_microvolt_per_K": {"300 K": 138, "600 K": 181, "900 K": 236}, "gap_of_these_bands_eV": 4.16}, "structure": {"origin_choice": 2, "cell": {"a": 6.807, "c": 6.33}, "sites": [["In", "4a", 0, 0.75, 0.125], ["V", "4b", 0, 0.25, 0.375], ["O", "16h", 0, 0.0551, 0.2051]], "relaxed_in": "r²SCAN", "starting_structure": "a calculated one from the Open Quantum Materials Database"}, "ground_state": {"method": "r²SCAN", "program": "dft", "energy_above_hull_meV_per_atom": 61, "magnetic_order": "none"}, "notes_on_the_results": {"notes": ["The bands are r²SCAN's, corrected by a fit to HSE06's own levels at 42 k-points. Near the edges the fit misses a point that is left out of it by about 2 meV, on average.", "The bands have a gap of 4.16 eV, against a gap of 3.01 eV in r²SCAN with spin–orbit coupling.", "Within 0.3 eV of their top, the valence bands have maxima at Γ (one valley), at Γ (one valley, 0.18 eV lower) and at Γ (one valley, 0.20 eV lower).", "The highest power factor is sought among the dopings of 10¹⁷ to 10²¹ per cm³ that give the coefficient the carriers' own sign, and leave the Fermi level within 0.5 eV of the gap. At 600 and 900 K it is still rising at one of those limits.", "The remaining notes are on the crystal's structure and ground state.", "The crystal lies 61 meV per atom above another structure of this formula, a measured one (COD 2106117) in space group Cmcm."]}, "run_times": {"this_property": ["r²SCAN+SOC single point with band energies, 2 runs (12 atoms, 4×4×4 k-mesh): 12 s (bands at 36 k-points) and 25 s (bands at 48 k-points) on 16 vCPUs (Intel Xeon).", "r²SCAN+SOC single point with band energies, 2 runs (12 atoms, 4×4×4 k-mesh): 22 s (bands at 11 k-points) and 25 s (bands at 6 k-points) on 4 vCPUs (Intel Xeon).", "Gaussian-process model of a hybrid's correction to the bands, 3 runs: 1 s each on 4 vCPUs (AMD EPYC), summing to 3 s.", "HSE06+SOC single point with band energies, 2 runs (12 atoms, 3×3×3 k-mesh, light settings): 36 s (bands at 20 k-points) and 93 s (bands at 16 k-points) on 16 vCPUs.", "BoltzTraP2, band interpolation and Boltzmann transport (12 atoms, 14 bands, 71 irreducible k-points): 5 s on 4 vCPUs (AMD EPYC).", "BoltzTraP2, band interpolation and search for valleys (12 atoms, 14 bands, 71 irreducible k-points): 2 s on 4 vCPUs (AMD EPYC).", "Together these used 48 vCPU-minutes."]}}